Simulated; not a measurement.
{"formula": "NaPm(SO4)2", "space_group": "P2_1/m", "property": "band gap", "method": {"name": "HSE06, without phonons or spin–orbit coupling", "program": "our DFT code"}, "notes": ["HSE06's band edges were sought on its k-mesh, at points where the ground state's bands lie at or near their edges, and where its own levels pointed to a narrower gap. So a place that symmetry doesn't fix is usually taken from those bands, and is only rough.", "Real 4f levels can lie within the gap, and absorb light below it.", "Coordinates of k are in the reciprocal axes of the conventional cell.", "The remaining notes are on the crystal's structure and ground state.", "Pm is calculated as trivalent, with its 4f electrons held in the core, so their moment and levels are left out. Its PAW file is pslibrary's, regenerated with an added f projector that was set by agreement with VASP."], "caution": "The crystal's structure or ground state is in some doubt; see the notes after the results.", "values": {"band_gap_eV": 7.17, "gap_type": "indirect", "valence_top_at": "zone-boundary point k = (0.5, 0, 0)", "conduction_bottom_at": "near k = (0, 0.46, 0.49)", "least_direct_gap_eV": 7.3, "least_direct_gap_at": "near k = (0.5, 0.4, −0.05)"}, "structure": {"cell": {"a": 4.744, "b": 7.038, "c": 9.549, "beta": 97.03}, "sites": [["Na", "2e", 0.1482, 0.25, 0.3425], ["Pm", "2e", 0.1562, 0.25, 0.8163], ["S", "2e", 0.6451, 0.25, 0.0727], ["S", "2e", 0.6695, 0.25, 0.5784], ["O", "2e", 0.3342, 0.25, 0.0731], ["O", "2e", 0.3674, 0.25, 0.6057], ["O", "2e", 0.6819, 0.25, 0.4275], ["O", "2e", 0.6934, 0.25, 0.9199], ["O", "4f", 0.1832, 0.5825, 0.3495], ["O", "4f", 0.2232, 0.5808, 0.857]], "relaxed_in": "r²SCAN", "starting_structure": "a guess, made by putting other elements into another crystal's structure, and relaxing or resizing it with learned potentials"}, "ground_state": {"method": "r²SCAN", "program": "our DFT code", "energy_above_hull_meV_per_atom": 8, "band_gap_eV": 5.94, "magnetic_order_without_4f_moments": "none"}, "notes_on_the_results": {"notes": ["The remaining notes are on the crystal's structure and ground state.", "The crystal lies 8 meV per atom above another structure of this formula, one built by analogy with a form of NaNdS₂O₈, in space group P-1."], "on_the_method": {"known_error": "In our tests on 19 crystals other than halides to which it gave over 6 eV, HSE06 missed the measured gap, mostly an edge of absorption, by 0.65 eV on average, and was usually too narrow."}}, "run_times": {"this_property": ["Our DFT code, HSE06 single point with band energies (24 atoms, 16 k-points, bands at 6 k-points): 96 s on 16 vCPUs (Intel Xeon)."]}}